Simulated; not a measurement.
{"formula": "LuCo3", "space_group": "R-3m", "property": "relaxed structure and ground state", "method": {"name": "PBE+D3", "program": "dft", "in_general": "The crystal is relaxed with density functional theory in a plane-wave PAW code, using PBE+D3, with spin. That is PBE, a GGA functional, with the D3(BJ) correction for dispersion forces. DFT starts from a learned potential's guess (PET-MAD or PET-OMat) where that lies near the starting structure, and from the starting structure too where the guess goes far. A few collinear magnetic orders are tried wherever a moment survives, and the relaxation keeps the starting symmetry unless such an order lowers it. All this is at 0 K, for perfectly ordered crystals, without zero-point energy, spin–orbit coupling or a Hubbard U."}, "values": {"volume_Å3_per_atom": 13.61, "density_g_per_cm3": 10.73, "formation_energy_eV_per_atom": -0.225, "band_gap_eV": 0.0, "magnetic_order": "ferromagnetic", "net_spin_moment_μB_per_formula_unit": 3.59, "largest_atomic_spin_moment_μB": 1.5}, "structure": {"cell": {"a": 4.872, "c": 23.833}, "sites": [["Lu", "3a", 0, 0, 0], ["Lu", "6c", 0, 0, 0.1402], ["Co", "3b", 0, 0, 0.5], ["Co", "6c", 0, 0, 0.3349], ["Co", "18h", 0.1647, 0.8353, 0.2511]], "relaxed_in": "PBE+D3", "starting_structure": "a calculated one from the Materials Project", "before_relaxation": {"space_group": "R-3m", "cell": {"a": 4.92, "c": 24.166}, "sites": [["Lu", "3a", 0, 0, 0], ["Lu", "6c", 0, 0, 0.1397], ["Co", "3b", 0, 0, 0.5], ["Co", "6c", 0, 0, 0.3346], ["Co", "18h", 0.1652, 0.8348, 0.2514]]}}, "notes_on_the_results": {"notes": ["Relaxed LuCo₃: space group R-3m, 12 atoms in the primitive cell, 13.61 Å³ per atom, 10.73 g/cm³", "Neighbours: Lu1 has 18 Co (6 at 2.81 and 12 at 3.13 Å) and 2 Lu at 3.34 Å. Lu2 has 12 Co (6 at 2.80, 3 at 2.88 and 3 at 2.99 Å) and 4 Lu (3 at 3.08 and 1 at 3.34 Å). Co1 has 6 Co at 2.47 Å and 6 Lu at 2.88 Å [icosahedron]. Co2 has 9 Co (3 at 2.39, 3 at 2.43 and 3 at 2.81 Å) and 3 Lu at 2.81 Å. Co3 has 7 Co at 2.39 to 2.47 Å and 5 Lu (2 at 2.80, 1 at 2.99 and 2 at 3.13 Å) [icosahedron].", "Formation energy: −0.225 eV per atom, from hcp Lu (space group P6_3/mmc) and ferromagnetic hcp Co (space group P6_3/mmc).", "Magnetism: ferromagnetic, with a net moment of 3.59 μB per formula unit (μ₀M = 0.770 T). The moments within atomic spheres, whose radii are about 0.4 of each atom's shortest bond and so grow with it, are Lu1 −0.12, Lu2 −0.16, Co1 1.28, Co2 1.50, Co3 1.33 μB.", "This is the lowest state found from 14 collinear starts. On the structure relaxed from parallel spins, rougher runs with fewer k-points give the states these energies in meV per Co, by the share of Co2–Co3 pairs that are opposed: parallel, 0; all at 2.43 Å (0.9 to 1.2 μB on Co), +41; no moments, +75. With each relaxed and with the full k-points, the best other state lies 38 meV per Co higher.", "Band gap (PBE+D3): none, so it is a metal. The density of states at the Fermi level, averaged over about 0.1 eV, is 1.22 per eV per atom. Its spin polarisation is 70%, in favour of the minority spin."]}, "run_times": {"this_calculation": ["PBE+D3 single point, 4 runs (12 atoms): from 18 s (64 k-points, spin-polarised) to 81 s (500 k-points, spin-polarised) on 4 vCPUs (Intel Xeon), summing to 2.5 min.", "PBE+D3 single point (24 atoms, 338 k-points, spin-polarised): 20 s on 16 vCPUs (AMD EPYC).", "PBE+D3 relaxation, 2 runs (spin-polarised): 20 s (24 atoms, 128 k-points, 6 steps) and 28 s (12 atoms, 256 k-points, 5 steps) on 16 vCPUs.", "PBE+D3 single point, with its SCF unconverged, 4 runs (12 atoms, 196 k-points, spin-polarised, light settings): 4.4 to 8.5 min each on 4 vCPUs (Intel Xeon), summing to 28 min.", "PBE+D3 single point, 8 runs (spin-polarised, light settings): from 61 s to 4.2 min (both of those: 12 atoms, 196 k-points) on 16 vCPUs, summing to 18 min.", "PBE+D3 single point, 4 runs (spin-polarised, light settings): from 85 s (12 atoms, 196 k-points) to 3.2 min (24 atoms, 98 k-points) on 4 vCPUs (Intel Xeon), summing to 9.6 min.", "PBE+D3 single point with band energies (12 atoms, 500 k-points, bands at 154 k-points, spin-polarised): 17 s on 16 vCPUs (AMD EPYC).", "s-dftd3, D3 dispersion energies at several volumes (12 atoms): 1 s on 4 vCPUs (AMD EPYC).", "Together these used 7.9 vCPU-hours."]}}